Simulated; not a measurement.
{"film": "densified amorphous SiO₂", "guest": "Li", "charge": "0", "method": "Plane-wave PAW DFT in our DFT code, at Γ, in fixed periodic cells with one added atom of the guest. Many starts were proposed by a learned potential, and r²SCAN found every structure here, with a cutoff of 330 eV, coarse grids and a held total spin. Energies are single points at those structures, with a free spin and the program's search for lower electronic states, in r²SCAN, r²SCAN+rVV10 and PBEsol at 570 eV, and in HSE06 and DD-PBE0 at 510 eV. (The cutoffs are smooth, and the program's warnings quote their upper ends, 10% higher.) Another method may prefer another site, spin or path than r²SCAN's. DD-PBE0 is PBE0 with 1/ε∞ of exact exchange, here 0.43. A full shell with a wide gap was tested for a magnetic state only in r²SCAN. There is no spin–orbit coupling, and no thermal or zero-point term. A cell's highest filled and lowest empty Kohn–Sham levels are given where they lie at the guest, shifted for its images, which can put them outside the gap.", "cells": "The film is modelled by 5 periodic cells, with no surface, which were chosen from 12 for a low energy and a wide gap. Each was built from chosen groups, with no dangling bond, by Wooten, Winer and Weaire's bond switching on our own rough springs, at a chosen 2.7 g/cm³, so its chemistry is assumed, and a deposited film has more defects. The learned potential PET-MAD-S 1.6 then relaxed each, with or without a brief anneal, and kept whichever of 40 or more local disturbances lowered it, and r²SCAN+rVV10 relaxed it to zero stress. This record uses 2 of them.", "check_against_measurements": "This film and charge haven't been checked. In the method's main check, which it missed, singly charged ions' barriers in SiO₂ and As₂Se₃ were about a quarter too low. Six looser comparisons were from 56% too low to 31% too high, and four disputed or doubtful measurements were missed by factors of 2 to 9.", "known_errors": "Cells' barriers scatter by a median 21% of their mean. A missed chain leaves a barrier too high, and a missed site too low. Searched twice as hard from another seed, 11 barriers under 2.8 eV moved by a mean of 7% (37% at worst). Higher ones are usually too high: 11 moved by a mean of 12% (39% at worst), mostly downwards. The RPA, at r²SCAN's structures, differed from 113 full shells' barriers by a mean of 4%, and VASP's r²SCAN from 14 barriers by 1%. In cells four times as large, 9 barriers at charge +1 moved by a mean of 1.4%, and 3 other saddles weren't found again. Real films have rarer and deeper traps, and other defects, than a few small cells do.", "film_alone": {"atoms_in_a_cell": {"Si": 40, "O": 80}, "density_g_per_cm3": 2.57, "r²SCAN_permittivity_at_Γ_as_a_median_of_three_cells": {"static": 4.32, "optical": 2.33}, "gap_at_Γ_eV": {"r²SCAN": 6.37, "r²SCAN+rVV10": 6.26, "PBEsol": 5.62, "HSE06": 7.54, "DD-PBE0": 10.23}}, "definitions": "A cell's barrier is the highest top on the lowest chain of hops found that takes the guest from its lowest site to a site at least 10 Å away, and counts from the lowest site. The search, in r²SCAN, pulled the guest from the low sites in many directions, ran elastic bands between some of them, converged the saddles that mattered, and relaxed to both sides of each. The other methods were run only at the first site and r²SCAN's one or two highest tops, so they can miss their own highest. It's that atom's own barrier, with no field and no other defect. The charge is the whole cell's, and the barrier has no correction for its images. The film's strain energy is that of its atoms as they stand, with the guest taken away, over the untouched film. Its lasting change compares the last site with the first, each emptied and relaxed. Two of the film's atoms count as bonded up to 0.33 Å over their covalent radii's sum, unless both are Si, Ge, B or P and they share two or more N, O or C neighbours. A bond is listed as broken or made only if their distance also changes by over 0.5 Å, and a metal's contacts with metals, Si or Ge aren't listed.", "this_charge's_mean_energy_over_the_stablest_at_mid-gap_eV": {"r²SCAN": 2.12, "HSE06": 2.49}, "mean_barrier_eV": {"r²SCAN": 0.9, "r²SCAN+rVV10": 0.89, "PBEsol": 0.84, "HSE06": 0.94, "DD-PBE0": 1.02}, "methods_spread_percent_of_r²SCAN's": 20, "methods_agree_on_the_cells'_order": true, "rates": {"about": "log₁₀ of the rate a second of such a move, from each method's mean barrier, with an assumed prefactor of 10¹³ a second, no field, and the film and the charge unchanged. An error of 0.2 eV is 1.5 powers of ten at 400 °C.", "100 °C": {"r²SCAN": 0.8, "r²SCAN+rVV10": 1.0, "PBEsol": 1.7, "HSE06": 0.3, "DD-PBE0": -0.8, "r²SCAN's_slowest_and_fastest_cells": [-1.9, 3.7]}, "400 °C": {"r²SCAN": 6.3, "r²SCAN+rVV10": 6.3, "PBEsol": 6.7, "HSE06": 6.0, "DD-PBE0": 5.4, "r²SCAN's_slowest_and_fastest_cells": [4.7, 7.8]}}, "by_cell": {"cell 1": {"search": "185 pulls and 9 bands met 68 sites and 17 converged saddles, in 5,147 force calls, of which the last 3,738 gained little or nothing.", "barrier_eV": {"r²SCAN": 1.1, "r²SCAN+rVV10": 1.1, "PBEsol": 1.04, "HSE06": 1.15, "DD-PBE0": 1.23}, "r²SCAN": {"lowest_site": {"film's_bonds_changed": "none", "neighbours_Å": "O 1.90, O 1.92, O 1.96, O 1.98", "guest's_Bader_charge_e": 0.9, "cell's_moment_μB": 1.0, "film's_strain_energy_eV": 3.08, "atoms_within_3.6_Å_of_the_guest_xyz": "O 0.44 -0.29 1.82; O 1.27 -0.03 -1.43; O -1.16 1.57 0.16; O -1.73 -0.96 -0.15; Si -2.51 0.53 0.33; Si 1.02 -1.34 -2.39; Si -0.91 -0.40 2.80; O -2.18 0.15 2.02; O 0.56 -2.63 -1.57; Si 1.97 -0.22 2.42; Si 2.11 1.32 -1.94; Si -0.66 3.06 0.54; O 0.73 2.84 1.36; O 2.99 -0.59 1.23; Si -2.31 -2.45 -0.33; O -3.03 0.81 -1.28; O 3.03 1.77 -0.71; O -0.07 -0.87 -3.48; O 1.09 2.47 -2.38"}, "highest_top": {"distance_from_the_lowest_site_Å": 8.6, "film's_bonds_changed_since_then": "none", "neighbours_Å": "O 1.84, O 2.01, O 2.04, O 2.51", "guest's_Bader_charge_e": 0.91, "cell's_moment_μB": 1.0, "film's_strain_energy_eV": 3.08, "atoms_within_3.6_Å_of_the_guest_xyz": "O -1.52 0.92 -0.50; O 1.27 -1.09 -1.10; O 0.75 1.40 1.28; O 0.22 -0.91 2.33; O -0.98 -0.76 -2.26; Si 1.43 0.16 2.14; O 2.46 -0.54 1.13; Si -1.61 0.73 -2.14; Si 2.33 -1.73 0.01; Si 0.46 -1.49 -2.49; Si -2.52 1.81 0.44; Si 0.00 2.73 1.92; O -1.53 2.70 1.38; O -0.66 1.84 -2.81; O 1.67 -3.08 0.56"}, "hops": [{"top_eV": 0.39, "neighbours_at_the_top_Å": "O 1.89, O 1.91, O 1.93", "next_site_eV": 0.15, "neighbours_there_Å": "O 1.91, O 2.08, O 2.35, O 2.35, O 2.43", "guest_moves_Å": 2.3, "film's_largest_move_Å": 0.4}, {"top_eV": 0.97, "top_is": "a site with next to no barrier beside it", "neighbours_at_the_top_Å": "O 2.00, O 2.05, O 2.05", "next_site_eV": 0.85, "neighbours_there_Å": "O 1.91, O 2.10, O 2.15, O 2.29", "guest_moves_Å": 7.1, "film's_largest_move_Å": 0.4, "lesser_sites_passed": 3}, {"top_eV": 1.1, "neighbours_at_the_top_Å": "O 1.84, O 2.01, O 2.04, O 2.51", "next_site_eV": 0.9, "neighbours_there_Å": "O 2.09, O 2.20, O 2.24, O 2.53", "guest_moves_Å": 3.1, "film's_largest_move_Å": 0.4}, {"top_eV": 1.09, "neighbours_at_the_top_Å": "O 2.08, O 2.13, O 2.51", "next_site_eV": 0.23, "neighbours_there_Å": "O 1.91, O 2.03, O 2.25, O 2.26", "guest_moves_Å": 5.9, "film's_largest_move_Å": 0.3, "lesser_sites_passed": 1}], "film's_bonds_changed_at_the_end": "none", "lasting_change_in_the_film_eV": 0.0}}, "cell 2": {"search": "15 paths that a learned potential proposed, 393 pulls (7 of them drawing together atoms of the film that had lost a bond) and 30 bands met 124 sites and 47 converged saddles, in 10,977 force calls, of which the last 3,673 gained little or nothing.", "barrier_eV": {"r²SCAN": 0.69, "r²SCAN+rVV10": 0.68, "PBEsol": 0.64, "HSE06": 0.73, "DD-PBE0": 0.81}, "r²SCAN": {"lowest_site": {"film's_bonds_changed": {"broken": {"Si–O": 1}, "made": {"Si–O": 1}}, "neighbours_Å": "O 1.82, O 1.95, O 1.98", "guest's_Bader_charge_e": 0.91, "cell's_moment_μB": 1.0, "guest's_Hirshfeld_moment_μB": 0.01, "highest_filled_level": {"over_the_film's_valence_edge_eV": 3.17, "share_on_the_guest": 0.0}, "film's_strain_energy_eV": 3.53, "atoms_within_3.6_Å_of_the_guest_xyz": "O -0.87 1.33 0.87; O 1.47 0.75 1.05; O 0.32 0.33 -1.92; Si 0.69 2.21 1.44; O 1.31 -2.03 -1.53; Si -1.01 1.10 -2.54; Si 2.34 -0.40 1.77; Si 1.42 -0.73 -2.52; O 2.65 -1.54 0.64; O -2.29 0.24 -2.16; Si -2.43 1.61 1.25; O 0.61 3.16 0.11; O -1.15 2.54 -1.85; O 1.34 -0.98 2.91; Si 2.31 -2.71 -0.42"}, "highest_top": {"distance_from_the_lowest_site_Å": 6.3, "film's_bonds_changed_since_then": "none", "neighbours_Å": "O 2.04, O 2.12, O 2.41", "guest's_Bader_charge_e": 0.94, "cell's_moment_μB": 1.0, "film's_strain_energy_eV": 4.0, "atoms_within_3.6_Å_of_the_guest_xyz": "O -0.88 1.28 -1.32; O -1.22 1.36 1.07; O 0.94 -2.14 0.57; Si -2.15 1.61 -0.29; O -1.54 -2.31 -0.16; O 2.37 -0.41 1.73; O 0.32 0.43 3.03; O 1.69 2.63 -0.30; Si -0.91 1.40 2.68; Si -0.37 -3.13 0.60; O -3.22 0.47 -0.42; Si 2.51 -1.88 1.05; Si -0.94 1.28 -2.94; O -0.63 -0.26 -3.39"}, "hops": [{"top_eV": 0.52, "neighbours_at_the_top_Å": "O 1.81, O 1.82, O 1.96, O 2.35", "next_site_eV": 0.28, "neighbours_there_Å": "O 1.94, O 2.05, O 2.26, O 2.33", "guest_moves_Å": 2.6, "film's_largest_move_Å": 0.4}, {"top_eV": 0.41, "neighbours_at_the_top_Å": "O 1.90, O 1.99, O 2.00, O 2.46", "next_site_eV": 0.2, "neighbours_there_Å": "O 1.93, O 2.03, O 2.09, O 2.15, O 2.52", "guest_moves_Å": 2.4, "film's_largest_move_Å": 0.4}, {"top_eV": 0.69, "neighbours_at_the_top_Å": "O 2.04, O 2.12, O 2.41", "next_site_eV": 0.43, "neighbours_there_Å": "O 1.97, O 1.98, O 2.04", "guest_moves_Å": 3.2, "film's_largest_move_Å": 0.3}, {"top_eV": 0.57, "top_is": "a site with next to no barrier beside it", "neighbours_at_the_top_Å": "O 1.96, O 1.98, O 2.13", "next_site_eV": 0.25, "neighbours_there_Å": "O 1.89, O 1.89, O 1.93, O 2.32", "guest_moves_Å": 2.8, "film's_largest_move_Å": 0.1, "lesser_sites_passed": 1}, {"top_eV": 0.32, "top_is": "a site with next to no barrier beside it", "neighbours_at_the_top_Å": "O 1.84, O 1.85, O 1.88, O 2.46, O 2.46", "next_site_eV": 0.32, "neighbours_there_Å": "O 1.84, O 1.85, O 1.88, O 2.46, O 2.46", "guest_moves_Å": 0.8, "film's_largest_move_Å": 0.1}], "film's_bonds_changed_at_the_end": "none", "lasting_change_in_the_film_eV": 0.0}}}, "doubts": ["Some of these results are doubtful; see the notes after them."], "notes_on_the_results": {"doubts": ["At the lowest site in cell 1, in r²SCAN, r²SCAN+rVV10, PBEsol and HSE06, an electron lies in the film, away from the guest.", "At the lowest site in cell 1, in DD-PBE0, much of the spin lies in the film, away from the guest.", "At the highest top in cell 1, in r²SCAN, r²SCAN+rVV10, PBEsol, HSE06 and DD-PBE0, an electron lies in the film, away from the guest.", "At the highest top in cell 2, in r²SCAN, r²SCAN+rVV10, PBEsol and HSE06, an electron lies in the film, away from the guest.", "At the highest top in cell 2, in DD-PBE0, much of the spin lies in the film, away from the guest."]}, "run_times": ["further relaxations at one charge, in r²SCAN at the searches' cutoff, in our DFT code, 2 runs (121 atoms): 1,097 to 1,560 s each on 16 vCPUs (AMD EPYC, AMD EPYC 9755).", "a stretch of the search for hops, in r²SCAN at the searches' cutoff, in our DFT code, 7 runs (121 atoms): 303 to 8,192 s each on 16 vCPUs (AMD EPYC, AMD EPYC 9755, Intel Xeon).", "bands that could complete a lower chain, in r²SCAN at the searches' cutoff, in our DFT code, 2 runs (121 atoms): 22 to 47 s each on one H100.", "single points in r²SCAN, with the search for lower states, in our DFT code, 6 runs (120 to 121 atoms): 213 to 1,262 s each on 8 vCPUs (Intel Xeon).", "single points in r²SCAN, then r²SCAN+rVV10, then PBEsol, with the search for lower states, in our DFT code, 6 runs (121 atoms): 229 to 498 s each on 8 vCPUs (Intel Xeon).", "single points in HSE06, then DD-PBE0, with the search for lower states, in our DFT code, 5 runs (121 atoms): 271 to 1,117 s each on 16 vCPUs (AMD EPYC, Intel Xeon).", "relaxations of the film with the guest taken out, in r²SCAN at the searches' cutoff, in our DFT code, 2 runs (120 atoms): 277 to 1,050 s each on 4 vCPUs (Intel Xeon).", "searches for saddles and their ends with a learned potential, and not DFT, 2 runs (121 atoms): 288 to 539 s each on one shared H100.", "saddles from proposed paths, in r²SCAN at the searches' cutoff, in our DFT code (121 atoms): 4,884 s on 16 vCPUs (AMD EPYC).", "single points in HSE06, then DD-PBE0, with the search for lower states, in our DFT code (121 atoms): 20 s on one H100."]}